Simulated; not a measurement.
{"film": "amorphous InGaZnO₄ of low density (5.53 g/cm³)", "defect": "one added H", "method": "Plane-wave PAW DFT in VASP 6.6.1, with the potentials In_d, Ga_d_GW, Zn, O and H, at 450 eV, in a periodic amorphous cell of about 72 metal atoms, made self-consistent at the one k-point (¼, ¼, ¼). Each run begins with a rough one in PBEsol, which in a charged cell gives a BRMIX warning, as it starts from neutral atoms. Every run is a single point at a structure that r²SCAN relaxed in our DFT code, in a cell that a learned potential had quenched. A defect's structure is a minimum from a search about one site. It needn't be the lowest there, nor its charge the stable one. The cell has one defect for about 100 O, and a uniform background cancels any charge. Its O are matched to the perfect film's by the least movement, which also names any vacant site, and a distance from the defect is from the nearest of that site and its H. The O K edge is the absorption of X-rays by one O's 1s electron, in the dipole approximation, as the mean of three polarisations. The cell is made self-consistent, without spin, with a whole 1s electron or half of one taken from that O and from the cell, in the meta-GGA r²SCAN or LAK. With that density held, the empty levels are found at four special k-points. A line's energy is its level, plus the cost in total energy of the whole hole in the same functional, plus one constant for each method, which puts crystalline ZnO's highest peak at 537.6 eV, the median of seven published spectra, which span 1.1 eV. Lines are Gaussians, 1 eV wide at half height, and there are no vibrations or excitations of a second electron. Everything is for 528 to 548 eV. The edge is where the cross-section first reaches 0.25 Mb, the mean energy is weighted by it, and a peak is a maximum that stands out by 3% of the highest. An initial-state shift is the depth of r²SCAN's 1s level with no hole, less the mean in the perfect cell. For that, the levels of the half of the atoms that lie furthest from the defect are aligned with the perfect cell's. The O is the hydroxyl's, or at a vacancy the one within 4 Å whose level the vacancy changes most, up or down. It's compared with the O at the same site of the perfect film. A film's spectrum would be the mean over all its O. The initial-state shifts aren't corrected for the charged defect's periodic images or background. In, Ga and Zn count as bonded to O within 2.65, 2.35 and 2.5 Å, and to H within 2.45, 2.2 and 2.25, and H to O within 1.3.", "film's_making": "The film is modelled by 8 cubic, periodic and stoichiometric cells of 168 atoms, with no surface and no hydrogen of their own. A learned potential cooled each from a melt, at 10 K/ps from 1,900 to 700 K, in a swollen box that it then released, which left it less dense, with wider voids. r²SCAN relaxed the cells to zero pressure, though a cube keeps a shear stress of about 1 GPa, and aged them: it put a vacancy (neutral, and +2) or a proton at each O, or a hydride beside each metal atom, relaxed, undid that and relaxed again, and kept any form that was over 0.04 eV lower with no O–O or metal–metal bond. A wider search can still find lower ones. A sputtered or ALD film isn't made so, and its structure may differ.", "known_errors": "At three sites in r²SCAN with a whole hole, a 3×3×3 mesh in place of the four k-points changed the cross-section by 1% on average, and moved the edge and peaks by at most 0.1 eV, though a faint peak can come or go. No larger cell was tried, and no second code has repeated a spectrum.", "lab_check": "Six measured peaks of crystalline β-Ga₂O₃, In₂O₃ and Mg(OH)₂ were compared with our nearest ones. On the scale that we had fixed beforehand, from the highest peaks of ZnO and MgO, r²SCAN's with a whole hole were 1.0 eV off on average, or 30% of the peaks' spacing, which misses our bar of 15%. That matched different peaks of MgO, so after seeing the spectra we set the scale here on ZnO alone. On it the miss is 0.5 eV (15%) with a whole hole in either functional, which is no fresh test. Half a hole does as well on the oxides, but gives no separate first peak in the hydroxide. The heights weren't checked, and we found no measured spectrum of a film like these or of a defect.", "series": "O K edges: added H atoms in amorphous InGaZnO₄ of low density (5.53 g/cm³)", "cell": {"name": "cell 4, site 130", "atoms_with_no_defect": "In24 Ga24 Zn24 O96", "side_Å": 13.16, "film's_density_g/cm³": 5.53}, "charge": "+1", "hydrogen_is": "a hydroxyl", "atoms_within_4_Å_of_the_defect_or_described_below,_by_their_numbers_in_this_cell,_xyz_in_Å": "H 168: 0.00 0.00 0.00; O 130: 0.27 0.44 -0.85; O 73: -0.30 -0.93 1.39; Zn 70: 0.86 -1.12 -1.98; Ga 39: 1.36 -1.65 1.33; Ga 30: -0.58 2.10 -1.27; In 4: -1.72 0.98 1.61; O 137: 1.72 -2.20 -0.49; O 143: -0.97 2.65 0.43; In 19: 2.36 1.62 -1.01; O 153: 2.05 2.14 1.04; O 79: -3.05 0.74 -0.06; O 106: -0.25 1.57 2.97; O 117: 2.53 -0.11 -2.28; Zn 60: -1.57 -1.99 2.49; O 151: -1.74 1.71 -2.62; O 97: 2.70 -0.63 2.26; Zn 55: 0.57 3.03 1.84; O 122: 0.94 2.93 -1.89; O 134: -0.29 -1.96 -3.18; O 92: -2.69 -2.59 -0.73; O 74: -3.01 -0.64 2.34; Ga 38: 3.33 1.09 1.81", "about_this_form": ["A wider search in r²SCAN has since found a lower form at this site and charge."], "O": "atom 130", "is": "a hydroxyl's O", "neighbours_(and_how_many_O_each_metal_has)": "Ga at 1.91 Å (4 O), Zn at 2.01 Å (4 O), In at 2.41 Å (6 O); H at 0.996 Å", "from_the_defect_Å": 1.0, "in_the_perfect_film": "Ga at 1.86 Å (4 O), Zn at 1.94 Å (4 O), In at 2.32 Å (6 O), In at 2.40 Å (6 O)", "moved_from_there_Å": 0.23, "initial-state_shift_in_r²SCAN_eV": 1.19, "of_which_the_change_from_the_perfect_film_eV": 1.17, "absorption_in_the_perfect_film": {"cross-section_in_Mb_at_every_0.5_eV_from_528_eV": {"r²SCAN, whole hole": "0.00 0.00 0.00 0.00 0.00 0.00 0.02 0.07 0.19 0.43 0.70 0.89 0.94 0.83 0.80 0.89 0.96 1.02 1.04 0.91 0.74 0.65 0.62 0.59 0.53 0.48 0.43 0.38 0.32 0.31 0.36 0.40 0.40 0.39 0.39 0.41 0.41 0.40 0.38 0.35 0.34", "r²SCAN, half a hole": "0.00 0.00 0.00 0.00 0.00 0.02 0.05 0.11 0.24 0.42 0.61 0.82 0.82 0.79 0.86 0.86 0.91 1.09 1.26 1.16 1.00 0.93 0.91 0.82 0.70 0.63 0.57 0.47 0.40 0.42 0.46 0.48 0.46 0.45 0.46 0.48 0.49 0.47 0.42 0.40 0.40", "LAK, whole hole": "0.00 0.00 0.00 0.00 0.00 0.01 0.03 0.08 0.22 0.46 0.70 0.87 0.94 0.86 0.82 0.88 0.91 0.97 0.95 0.81 0.69 0.62 0.60 0.58 0.52 0.46 0.42 0.37 0.31 0.31 0.36 0.39 0.40 0.39 0.39 0.40 0.39 0.39 0.37 0.34 0.33"}, "peaks_in_eV_(and_Mb)": {"r²SCAN, whole hole": "533.8 (0.94), 536.8 (1.05), 545.8 (0.41)", "r²SCAN, half a hole": "533.7 (0.85), 537.0 (1.26), 546.1 (0.49)", "LAK, whole hole": "533.9 (0.94), 536.7 (0.97), 543.9 (0.40)"}, "edge_eV": {"r²SCAN, whole hole": 532.15, "r²SCAN, half a hole": 532.02, "LAK, whole hole": 532.08}, "mean_energy_eV": {"r²SCAN, whole hole": 538.6, "r²SCAN, half a hole": 538.92, "LAK, whole hole": 538.58}}, "absorption_with_the_defect": {"cross-section_in_Mb_at_every_0.5_eV_from_528_eV": {"r²SCAN, whole hole": "0.00 0.00 0.00 0.00 0.00 0.00 0.00 0.00 0.00 0.01 0.03 0.09 0.23 0.47 0.72 0.82 0.72 0.66 0.81 1.10 1.46 1.61 1.36 1.07 0.91 0.92 0.96 0.84 0.66 0.56 0.48 0.43 0.39 0.36 0.35 0.35 0.34 0.34 0.30 0.26 0.27", "r²SCAN, half a hole": "0.00 0.00 0.00 0.00 0.00 0.00 0.00 0.00 0.01 0.02 0.05 0.12 0.24 0.39 0.55 0.59 0.50 0.56 0.67 0.78 1.05 1.31 1.28 1.09 1.02 1.15 1.30 1.32 1.20 1.01 0.81 0.68 0.62 0.57 0.54 0.50 0.47 0.39 0.32 0.32 0.36", "LAK, whole hole": "0.00 0.00 0.00 0.00 0.00 0.00 0.00 0.00 0.00 0.01 0.03 0.08 0.21 0.44 0.69 0.82 0.76 0.69 0.83 1.10 1.40 1.54 1.32 1.04 0.88 0.87 0.92 0.84 0.65 0.54 0.48 0.44 0.40 0.36 0.34 0.35 0.35 0.35 0.31 0.26 0.26"}, "peaks_in_eV_(and_Mb)": {"r²SCAN, whole hole": "535.4 (0.82), 538.4 (1.61), 540.9 (0.96)", "r²SCAN, half a hole": "535.3 (0.60), 538.7 (1.33), 541.3 (1.33)", "LAK, whole hole": "535.5 (0.82), 538.4 (1.55), 541.0 (0.92)"}, "edge_eV": {"r²SCAN, whole hole": 534.05, "r²SCAN, half a hole": 534.03, "LAK, whole hole": 534.09}, "mean_energy_eV": {"r²SCAN, whole hole": 539.74, "r²SCAN, half a hole": 540.53, "LAK, whole hole": 539.77}}, "change_from_the_perfect_film_eV": {"edge": {"r²SCAN, whole hole": 1.9, "r²SCAN, half a hole": 2.01, "LAK, whole hole": 2.01}, "mean energy": {"r²SCAN, whole hole": 1.14, "r²SCAN, half a hole": 1.62, "LAK, whole hole": 1.19}}, "run_times": ["r²SCAN ground state, with core levels and field gradients, in VASP, 2 runs (168 to 169 atoms): 505 to 605 s each on 16 vCPUs (AMD EPYC).", "r²SCAN single point with a core hole, and its absorption at that density, in VASP, 2 runs (168 to 169 atoms): 2,026 to 2,612 s each on 16 vCPUs (AMD EPYC).", "r²SCAN single point with half a core hole, and its absorption at that density, in VASP, 2 runs (168 to 169 atoms): 2,093 to 2,411 s each on 16 vCPUs (AMD EPYC, Intel Xeon).", "LAK single point with a core hole, and its absorption at that density, in VASP, 2 runs (168 to 169 atoms): 1,648 to 1,977 s each on 16 vCPUs (Intel Xeon).", "LAK ground state, with core levels and field gradients, in VASP, 2 runs (168 to 169 atoms): 847 to 904 s each on 16 vCPUs (AMD EPYC, Intel Xeon)."]}